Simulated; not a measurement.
{"formula": "KBC4O8", "space_group": "Cmcm", "property": "band gap under pressure", "method": {"name": "r²SCAN, from cells of slightly less and more volume with the shape and atoms relaxed, at 0 K", "program": "dft", "known_error": "In our tests of r²SCAN on nine mostly stiff crystals without moments, the gap's dE/d ln V was on average 1.0 eV from the measured one and its dE/dP 7 meV per GPa, though a soft crystal's error per GPa can be many times that."}, "notes": ["The remaining notes are on the crystal's structure and ground state.", "The gap in r²SCAN is typically 20 to 30% too narrow, by our tests."], "caution": "Some of these results are doubtful; see the notes after them.", "structure": {"cell": {"a": 8.243, "b": 10.974, "c": 8.184}, "sites": [["K", "4c", 0, 0.0686, 0.25], ["B", "4c", 0, 0.5695, 0.25], ["C", "8f", 0, 0.2346, 0.6561], ["C", "8g", 0.0932, 0.373, 0.25], ["O", "8f", 0, 0.1458, 0.5697], ["O", "8f", 0, 0.3493, 0.6069], ["O", "8g", 0.1425, 0.4877, 0.25], ["O", "8g", 0.1773, 0.2834, 0.25]], "relaxed_in": "r²SCAN", "starting_structure": "a measured one from the Crystallography Open Database"}, "values": {"gap_slope_with_pressure_meV_per_GPa": -57.3, "gap_slope_with_log_volume_eV": 0.83, "least_direct_gap_slope_with_log_volume_eV": 0.79, "hydrostatic_bulk_modulus_GPa": 14.5}, "ground_state": {"method": "r²SCAN", "program": "dft", "energy_above_hull_meV_per_atom": 77, "band_gap_eV": 4.0, "magnetic_order": "none"}, "notes_on_the_results": {"notes": ["With 2% less and more volume (steps of 0.02 in ln V), and the shape and atoms relaxed, the pressure changes by +0.31 and −0.27 GPa, which is a bulk modulus of 14.5 GPa. Each 1% of volume changes a by 0.47%, b by 0.13% and c by 0.41%.", "The r²SCAN gap changes by −18 meV when squeezed and by +16 meV when stretched, so dE/d ln V is 0.83 eV and dE/dP is −57.3 meV per GPa.", "The least direct gap changes by −17 meV when squeezed and by +15 meV when stretched, so its dE/d ln V is 0.79 eV and its dE/dP is −54.6 meV per GPa.", "A slope of under 1 eV in the volume is within the method's error, so even its sign is unsure."]}, "run_times": {"this_property": ["r²SCAN relaxation in a fixed cell, 6 runs (28 atoms, 128 k-points): from 13 s (1 step) to 28 s (6 steps) on 16 vCPUs (AMD EPYC), summing to 2.0 min.", "r²SCAN single point with band energies, 3 runs (28 atoms, bands at 39 k-points): from 10 s to 11 s (both of those: 32 k-points) on 16 vCPUs (AMD EPYC), summing to 31 s.", "Together these used 40 vCPU-minutes."]}}